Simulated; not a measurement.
{"formula": "Na10EuSn12", "space_group": "I-43m", "property": "effective masses", "method": {"name": "r²SCAN without spin–orbit coupling or phonons, as the bare bands' conductivity masses, averaged over each edge's carriers at 300 K", "program": "The DFT code and BoltzTraP2 26.3.1", "known_error": "We have no test on magnets or on bands as narrow as its holes', whose masses depend strongly on the functional, and whose real carriers often hop as small polarons."}, "notes": ["The distance to the next band is the least at one k-point, among the states within 0.1 eV of the edge.", "Spin–orbit coupling on its heavy atoms can change the masses markedly.", "The moments are held in their order, which a real crystal may have lost at 300 K. Another order, even of nearly the same energy, can halve or double a heavy mass.", "Values are capped at 50 mₑ. A heavier mass is only rough, and the interpolation's noise can make it far too light.", "The remaining notes are on the crystal's structure and ground state.", "r²SCAN puts Eu's filled 4f levels too high, which narrows the gap of a compound of divalent Eu or closes it, and its volume can be 5% too small.", "With spin–orbit coupling a gap in r²SCAN is usually too narrow, so it needn't be nearer the real one than the gap without.", "r²SCAN can choose the wrong magnetic order, or give one to a crystal that really has none."], "caution": "Some of these results are doubtful; see the notes after them.", "values": {"electron_mass_mₑ": 0.59, "electron_density_of_states_mass_mₑ": 2.7, "effective_density_of_conduction_states_at_300_K_per_cm3": 1.1e+20, "distance_to_the_next_conduction_band_of_its_spin_eV": 0.0, "hole_mass_mₑ": "over 50", "hole_density_of_states_mass_mₑ": 25, "effective_density_of_valence_states_at_300_K_per_cm3": 3.2e+21, "distance_to_the_next_valence_band_of_its_spin_eV": 0.0}, "structure": {"cell": {"a": 11.233}, "sites": [["Na", "8c", 0.1942, 0.1942, 0.1942], ["Na", "12d", 0.25, 0.5, 0], ["Eu", "2a", 0, 0, 0], ["Sn", "24g", 0.0912, 0.0912, 0.7211]], "relaxed_in": "r²SCAN", "starting_structure": "a measured one from the Crystallography Open Database"}, "ground_state": {"method": "r²SCAN", "program": "dft", "energy_above_hull_meV_per_atom": 0, "magnetic_order": "antiferromagnetic"}, "notes_on_the_results": {"notes": ["Two bands of one spin meet at the conduction bottom.", "Holes: 84 mₑ in all directions. Their density-of-states mass, with all bands and valleys, is 25.3 mₑ. At the edge's own wavevector, the next band of its spin lies 0.02 eV lower. Among the states within 0.1 eV of the edge, that vertical distance falls to zero.", "The gap of these bands, 0.61 eV, is well under HSE06's, 1.03, so their edges may be other states than the real ones, or have other shapes.", "The magnetic cell is twice as large as the crystal's primitive cell. That folds the bands, so the next band can be the same one, brought from another wavevector.", "The remaining notes are on the crystal's structure and ground state.", "The spins lie 9.7 Å or more apart and hardly couple, so they would be paramagnetic at all but the lowest temperatures.", "The ground state's band edges weren't searched for again with spin–orbit coupling, so its gap with that may be too wide.", "At its size, the gap in r²SCAN is typically 20 to 40% too narrow, by our tests, and can be under half the real one."]}, "run_times": {"this_property": ["r²SCAN single point with band energies, 7 runs (46 atoms, 32 k-points, spin-polarised): from 49 s (bands at 1 k-point) to 20 min (bands at 320 k-points) on 16 vCPUs (AMD EPYC), summing to 63 min.", "BoltzTraP2, band interpolation and Boltzmann transport (46 atoms, 30 bands, 312 irreducible k-points): 7 s on 4 vCPUs (AMD EPYC).", "Together these used 17 vCPU-hours."]}}